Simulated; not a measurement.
{"formula": "Mn3Ti3S8", "space_group": "R-3m", "property": "orbital make-up of the electronic states", "method": {"name": "r²SCAN, with Löwdin's projections of the states", "program": "our DFT code", "known_error": "In our tests on 61 crystals, our DFT code and VASP agreed within 0.05 eV on a centre and 1 point on a share nine times in ten, but another choice of orbitals often changes a share by 10 to 60% of itself, and typically moves a centre by 0.1 eV, or by 0.3 for an early metal's d and 0.7 for a metal's p."}, "notes": ["Our DFT code projects the states on free atoms' orbitals, made orthogonal by Löwdin's method, and our own script averages over energy, so counts and shares are approximate.", "A shell's centre is the mean energy of the middle 80% of its filled states, over all its element's atoms, and its marks are the means around their 10% and 90% points. Its count includes its share of the bonds, so a formally empty shell has one too.", "Energies are from the Fermi level, and states are counted down to −12 eV, or −17 for Ti 3d and S 3p. A shell may have gaps between its marks, so its centre is a mean and needn't be a level. Weight in a distant band can pull a mark far out, and the centre too.", "Densities of states are of both spins, and are converged to about 5%, except beside narrow peaks and in dips. Those at the Fermi level are averaged over about 0.1 eV, so beside a steep edge they take in its tail.", "The rest of the states lies in shells that aren't named, such as most elements' outer s, or in no orbital, as between the atoms. Most metals' empty p shells aren't projected on, so their neighbours' counts and shares take in part of that weight.", "The remaining notes are on the crystal's structure and ground state.", "Without a U, r²SCAN can turn an insulating sulfide or selenide with moments into a metal, as r²SCAN did GaV₄S₈ in our tests, though most such metals had no gap in HSE06 either.", "r²SCAN can give a metal moments that are too large, or that the real one lacks, and can choose the wrong order."], "caution": "The crystal's structure or ground state is in some doubt; see the notes after the results.", "structure": {"cell": {"a": 7.191, "c": 18.092}, "sites": [["Mn", "3a", 0, 0, 0], ["Mn", "6c", 0, 0, 0.3754], ["Ti", "9d", 0.5, 0, 0.5], ["S", "6c", 0, 0, 0.243], ["S", "18h", 0.1568, 0.8432, 0.0886]], "relaxed_in": "r²SCAN", "starting_structure": "a calculated one from the Alexandria database"}, "values": {"filled_shells": {"Mn 3d": {"electrons_per_atom": 5.3, "centre_eV": -3.32, "lower_mark_eV": -5.0, "upper_mark_eV": -1.5}, "Ti 3d": {"electrons_per_atom": 2.6, "centre_eV": -3.16, "lower_mark_eV": null, "upper_mark_eV": -0.3}, "S 3p": {"electrons_per_atom": 4.9, "centre_eV": -3.89, "lower_mark_eV": -5.6, "upper_mark_eV": -1.9}}, "states_at_the_fermi_level_per_eV_per_atom": 0.29, "mean_states_per_eV_per_atom_in_ranges_from_the_fermi_level": {"−1.5 to 0 eV": 0.27, "−0.3 to 0 eV": 0.26, "0 to 0.3 eV": 0.25, "0 to 1.5 eV": 0.71}, "shares_at_the_fermi_level_percent": {"Ti 3d": 79, "S 3p": 11, "Mn 3d": 7, "the rest": 4}, "states_at_the_fermi_level_per_eV_per_atom_of_its_element": {"Mn 3d": 0.09, "Ti 3d": 1.06, "S 3p": 0.054}}, "ground_state": {"method": "r²SCAN", "program": "our DFT code", "energy_above_hull_meV_per_atom": 39, "magnetic_order": "ferrimagnetic", "kind_of_order_is_decided_in_this_method": false}, "notes_on_the_results": {"notes": ["Part of Ti 3d lies far down, among the s bands, which pull its lower mark down to −7.9 eV, so that isn't given as a value.", "Within 1.5 eV of the Fermi level the density of states, per eV and atom and averaged over about 0.1 eV, is highest (1.28) at the upper end of that range. Within 1.5 eV of the Fermi level it is lowest (0.19) at −0.80 eV.", "The remaining notes are on the crystal's structure and ground state.", "The magnetic order is undecided, since the lowest states are too close to rank with confidence."]}, "run_times": {"this_property": ["Our DFT code, r²SCAN single point with density of states (14 atoms, 6×6×6 k-mesh, 11×11×11 k-mesh for the density of states, spin-polarised): 71 s on 16 vCPUs (Intel Xeon)."]}}